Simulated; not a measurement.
{"formula": "C5H5Cs", "space_group": "Pnma", "property": "electric field gradients and quadrupole couplings", "method": {"name": "r²SCAN+rVV10", "program": "dft", "known_error": "In our tests on 74 crystals, 83 quadrupole couplings of various elements lay typically 10% from the measured ones, and within 25% four times in five, though small ones can be far off."}, "notes": ["The gradients are for atoms at rest. Vzz is the tensor's principal value of largest size. A coupling is the size of eQVzz/h, for the isotope's tabulated quadrupole moment Q (Stone, IAEA, INDC(NDS)-0833, 2021). A site's number counts its element's sites in the structure's order.", "Our tests had no ²H. Where water or a CH₃, NH₃ or NH₄ group turns, a measured coupling is an average, and can be far smaller.", "The remaining notes are on the crystal's structure and ground state.", "The gap in r²SCAN+rVV10 is typically 20 to 30% too narrow, by our tests."], "values": {"sites": {"Cs": {"Vzz_1e21_V_per_m2": -8.93, "asymmetry": 0.11, "Vzz_axis": "along a (towards a neighbouring C)", "isotope": "133Cs", "quadrupole_coupling_size_MHz": 0.741, "highest_NQR_line_MHz": 0.159}, "C1": {"Vzz_1e21_V_per_m2": 1.04, "asymmetry": 0.39}, "C2": {"Vzz_1e21_V_per_m2": 0.99, "asymmetry": 0.51}, "C3": {"Vzz_1e21_V_per_m2": 0.94, "asymmetry": 0.56}, "H1": {"Vzz_1e21_V_per_m2": 3.09, "asymmetry": 0.08, "isotope": "2H", "quadrupole_coupling_size_MHz": 0.213, "highest_NQR_line_MHz": 0.164}, "H2": {"Vzz_1e21_V_per_m2": 3.01, "asymmetry": 0.1, "isotope": "2H", "quadrupole_coupling_size_MHz": 0.208, "highest_NQR_line_MHz": 0.161}, "H3": {"Vzz_1e21_V_per_m2": 3.0, "asymmetry": 0.11, "isotope": "2H", "quadrupole_coupling_size_MHz": 0.207, "highest_NQR_line_MHz": 0.161}}}, "structure": {"cell": {"a": 11.371, "b": 8.57, "c": 5.498}, "sites": [["Cs", "4c", 0.138, 0.25, 0.0188], ["C", "4c", 0.4265, 0.25, 0.0635], ["C", "8d", 0.1026, 0.6165, 0.7011], ["C", "8d", 0.1498, 0.6675, 0.9252], ["H", "4c", 0.4588, 0.25, 0.8786], ["H", "8d", 0.0904, 0.4975, 0.6394], ["H", "8d", 0.1796, 0.5954, 0.075]], "relaxed_in": "r²SCAN+rVV10", "starting_structure": "a measured one from the Crystallography Open Database"}, "ground_state": {"method": "r²SCAN+rVV10", "program": "dft", "energy_above_hull_meV_per_atom": 49, "magnetic_order": "none"}, "notes_on_the_results": {"notes": ["Among the atoms of Cs, Vzz lies along 2 different directions.", "The remaining notes are on the crystal's structure and ground state.", "Its volume ends 7% smaller than in the measured structure from which it began. The calculation leaves out thermal and zero-point expansion."]}, "run_times": {"this_property": ["r²SCAN+rVV10 single point with electric field gradients (44 atoms, 90 k-points): 13 s on 16 vCPUs (AMD EPYC)."]}}